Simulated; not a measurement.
{"formula": "Ba2ZrS4", "space_group": "I4/mmm", "property": "point defect", "of": {"defect": "Nb on Zr's site"}, "method": {"name": "HSE06 supercell at one k-point, with the atoms held where r²SCAN+rVV10 left them after a search in PBEsol, and corrected for its size", "program": "VASP 6.6.1, with our DFT code for the band gap and the permittivities, and pydefect 0.10.1 for the correction", "known_error": "Twenty donors' levels were 0.13 eV from measured ones on average, but the eight deeper than 0.1 eV were 0.3 off and the worst 1.2."}, "notes": ["Charges from +1 to −1 were calculated, in a supercell of 56 atoms whose images lie 9.9 Å apart. There, at one mean-value k-point, away from Γ, VASP relaxed twelve defect structures with PBEsol, and then, with r²SCAN+rVV10, the best at each charge that the defect held. A relaxation stops, often at its first step in the second functional, once it is predicted to gain under 4 meV more in the first or 8 meV in the second, and that gain is counted. One that runs out of steps may have up to 50 meV left. The size correction (after Kumagai and Oba) uses a static permittivity of 17 to 47 by axis.", "Where Nb has a partly filled d or f shell, its levels are less sure, since its structures and spins come from semilocal functionals, and a hybrid too can misplace such a shell.", "Only the nearest neighbours are listed, so longer bonds may be left out."], "caution": "Some of these results are doubtful; see the notes after them.", "structure": {"cell": {"a": 4.959, "c": 15.761}, "sites": [["Ba", "4e", 0, 0, 0.3582], ["Zr", "2a", 0, 0, 0], ["S", "4c", 0, 0.5, 0], ["S", "4e", 0, 0, 0.1636]], "relaxed_in": "r²SCAN+rVV10", "starting_structure": "a calculated one from the Materials Project"}, "values": {"host_band_gap_eV": 1.36, "stable_charges": [1, 0], "further_charges_may_be_stable": true, "transition_levels": [{"charges": "+1/0", "above_valence_band_eV": null, "below_conduction_band_eV": null}]}, "ground_state": {"method": "r²SCAN+rVV10", "program": "our DFT code", "energy_above_hull_meV_per_atom": 0, "magnetic_order": "none"}, "notes_on_the_results": {"notes": ["The perfect crystal gains by a distortion that a defect or a carrier set off in another calculation, so it is probably unstable at 0 K, and these numbers are for the undistorted form.", "VASP then ran HSE06 on three of the defect's structures and on the perfect cell, with the atoms held. Those are the states that were stable in r²SCAN or might become so, with any other spin that lay lowest in PBEsol but that neither of the two could hold, and the hybrid hasn't tested any other charge. The valence-band top is the perfect cell's highest level, moved by r²SCAN's step from its k-point to the true top, and the gap of 1.4 eV is HSE06's by our DFT code.", "As the Fermi level rises through the gap, the defect's charge goes from +1 to 0. (+1/0) isn't settled: at a charge of 0, the study in r²SCAN, with self-interaction taken out, traps its electron, and the hybrid binds it less than that study does, and by under 0.6 eV if at all, on a structure from that study. It isn't known whether the defect can turn negative.", "Counting from the valence-band top, the study from r²SCAN+rVV10's energies, in the same gap, has (+1/0) at 0.98 eV. That study's energy at a charge of 0 isn't plain r²SCAN's, whose self-interaction tends to spread a carrier. The trapped electron's energy is taken from its orbital, as calculated in the same structure without that carrier.", "At a charge of +1, it has 6 S at 2.33 to 2.55 Å, where Zr had 6 S at 2.48 to 2.58 Å.", "With self-interaction taken out, the study in r²SCAN traps an electron 0.37 eV from the conduction-band bottom, at a charge of 0. Methods can differ by half an eV or more on such a carrier, even on one structure.", "These further numbers aren't settled. A state at a charge of 0 isn't counted, since a carrier is bound less than in r²SCAN with its self-interaction taken out. If it is counted, then by HSE06's own states, at +1 and 0, (+1/0) lies 0.25 eV below the conduction-band bottom.", "No starting structure put a second electron into the first one's distortion, so a state with two may lie lower than any here, which would deepen its level or add one.", "The remaining notes are on the crystal's structure and ground state.", "At its size, the gap in r²SCAN+rVV10 is typically 20 to 40% too narrow, by our tests, and can be under half the real one."]}, "run_times": {"this_property": ["Our DFT code, r²SCAN single point, 2 runs (7 atoms): 6 s (75 k-points) and 11 s (243 k-points) on 4 vCPUs (AMD EPYC).", "Our DFT code, r²SCAN single point with band energies, 3 runs (7 atoms, 147 k-points): from 7 s (bands at 4 k-points) to 12 s (bands at 66 k-points) on 4 vCPUs (AMD EPYC), summing to 28 s.", "Our DFT code, HSE06 single point with band energies (7 atoms, 72 k-points, bands at 1 k-point): 32 s on 16 vCPUs (AMD EPYC).", "Our DFT code, r²SCAN DFPT Γ-point phonons, permittivity and Born charges with their ground state (7 atoms, 147 k-points, 1,176-point k-mesh for the density and further k-points of its own for the field's response): 52 s on 16 vCPUs (AMD EPYC).", "Our DFT code, r²SCAN DFPT Γ-point phonons with their ground state (7 atoms, 512 k-points): 44 s on 16 vCPUs (AMD EPYC).", "pydefect, finite-size charge corrections, 19 runs: 2 to 4 s each on 4 vCPUs (AMD EPYC), summing to 54 s.", "Its runs, timed or not, include those on the perfect crystal, and the semilocal search for the defect's structures."]}}